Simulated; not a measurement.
{"formula": "Sb2TeSe2", "space_group": "R3m", "property": "point defect", "of": {"defect": "Mn on Sb's site", "site": ["Sb", "3a", 0, 0, 0.2097]}, "method": {"name": "HSE06 supercell at one k-point, with the atoms held where r²SCAN+rVV10 left them after a search in PBEsol, and corrected for its size", "program": "VASP 6.6.1, with our DFT code for the band gap and the permittivities, and pydefect 0.10.1 for the correction", "known_error": "Twelve levels of V to Ni in five semiconductors, none an oxide or halide, lay 0.2 eV too near the valence band on average and up to 0.75."}, "notes": ["Charges from +4 to −2 were calculated, in a supercell of 50 atoms whose images lie 10.9 Å apart. There, at one mean-value k-point, away from Γ, VASP relaxed 39 defect structures with PBEsol, and then, with r²SCAN+rVV10, the best at each charge that the defect held. A relaxation stops, often at its first step in the second functional, once it is predicted to gain under 4 meV more in the first or 8 meV in the second, and that gain is counted. One that runs out of steps may have up to 50 meV left. The size correction (after Kumagai and Oba) uses a static permittivity of 21 to 189 by axis. Of two sites it is on the one that is lowest at a charge of +4, by 0.00 eV in PBEsol. Its other charges were started only there, and on another site its levels may differ.", "Where Mn has a partly filled d or f shell, its levels are less sure, since its structures and spins are r²SCAN's, and a hybrid too can misplace such a shell.", "Only the nearest neighbours are listed, so longer bonds may be left out.", "The remaining notes are on the crystal's structure and ground state.", "The ground state's two gaps alone don't show whether spin–orbit coupling has inverted the bands.", "Without spin–orbit coupling, a narrow gap in r²SCAN+rVV10 of a compound of Sb, Te, Hg or Tl can be too wide as well as too narrow.", "With spin–orbit coupling a gap in r²SCAN+rVV10 is usually too narrow, unless the bands are inverted, so it needn't be nearer the real one than the gap without."], "caution": "Some of these results are doubtful; see the notes after them.", "values": {"host_band_gap_eV": 0.64, "stable_charges": [0, -1], "further_charges_may_be_stable": true, "transition_levels": [{"charges": "0/-1", "above_valence_band_eV": null, "below_conduction_band_eV": null}]}, "structure": {"cell": {"a": 4.116, "c": 29.679}, "sites": [["Sb", "3a", 0, 0, 0], ["Sb", "3a", 0, 0, 0.2097], ["Te", "3a", 0, 0, 0.3928], ["Se", "3a", 0, 0, 0.6041], ["Se", "3a", 0, 0, 0.8258]], "relaxed_in": "r²SCAN+rVV10", "starting_structure": "a calculated one from the Materials Project"}, "ground_state": {"method": "r²SCAN+rVV10", "program": "our DFT code", "energy_above_hull_meV_per_atom": 9, "magnetic_order": "none"}, "notes_on_the_results": {"notes": ["VASP then ran HSE06 on two of the defect's structures and on the perfect cell, with the atoms held. Those are the states that were stable in r²SCAN or might become so, and the hybrid hasn't tested any other charge. The valence-band top is the perfect cell's highest level, moved by r²SCAN's step from its k-point to the true top, and the gap of 0.6 eV is HSE06's by our DFT code. These values leave out spin–orbit coupling, which narrows the ground state's gap by 0.33 eV.", "As the Fermi level rises through the gap, the defect's charge goes from 0 to −1. (0/−1) isn't settled: at a charge of 0, a further hole may well be held like the one before it, but this method can't show by how much. It isn't known whether the defect can turn positive.", "Counting from the valence-band top, the study from r²SCAN+rVV10's energies, in the same gap, has (0/−1) not settled.", "At a charge of −1, with five unpaired electrons and 97% of the atoms' spin on one Mn, it has 6 Se at 2.68 to 2.83 Å, where Sb had 6 Se at 2.81 to 2.99 Å.", "In HSE06 some of the charge is in a band at a charge of 0, so that state is left out.", "These further numbers aren't settled. A state at a charge of 0 isn't counted, since some of the charge is in a band. If it is counted, then by HSE06's own states, at 0 and −1, (0/−1) lies 0.01 eV inside the valence band. The energy of so spread a hole depends on the cell. At its one k-point, the perfect crystal's highest filled level lies 0.11 eV below the valence-band top, and the hole gains up to 0.09 eV by exchange with itself.", "The remaining notes are on the crystal's structure and ground state.", "Learned potentials relaxed some other structures of this formula and put them higher, and DFT didn't calculate them, so one may still be lower."]}, "run_times": {"this_property": ["Our DFT code, r²SCAN single point, 2 runs (5 atoms): 7 s (100 k-points) and 10 s (338 k-points) on 4 vCPUs (AMD EPYC).", "Our DFT code, r²SCAN single point with band energies, 4 runs (5 atoms): from 7 s (144 k-points, bands at 4 k-points) to 17 s (200 k-points, bands at 104 k-points) on 4 vCPUs (AMD EPYC), summing to 45 s.", "Our DFT code, HSE06 single point with band energies (5 atoms, 121 k-points, bands at 8 k-points): 1.9 min on 16 vCPUs (AMD EPYC).", "Our DFT code, r²SCAN DFPT Γ-point phonons, permittivity and Born charges with their ground state (5 atoms, 338 k-points, 3,267-point k-mesh for the density and further k-points of its own for the field's response): 74 s on 16 vCPUs (AMD EPYC).", "pydefect, finite-size charge corrections, 38 runs: 2 to 4 s each on 4 vCPUs, summing to 98 s.", "Its runs, timed or not, include those on the perfect crystal, and the semilocal search for the defect's structures."]}}